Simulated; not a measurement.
{"formula": "YAgSe2", "space_group": "P2_12_12_1", "property": "self-trapping of a carrier as a small polaron", "of": {"carrier": "electron"}, "method": {"name": "r²SCAN supercell at one k-point, searched from several distortions in PBEsol, with the carrier's self-interaction avoided by taking its energy from an orbital of the distorted, neutral cell and its forces from a run with a twentieth of it", "program": "VASP 6.6.1, with our DFT code for the permittivities", "known_error": "In 34 cases in oxides and halides, of which only three were free holes, it agreed with measurement on whether a carrier traps itself."}, "notes": ["A starting distortion around a single atom was calculated for Y and Ag, and for no other element.", "The remaining notes are on the crystal's structure and ground state.", "A real form can lie above another if it is made at high pressure or temperature. DFT can also misrank two forms, as r²SCAN puts rutile above anatase, and hcp Co above bcc.", "r²SCAN puts Cu's and Ag's filled d levels too high, so such a compound's gap is typically 0.6 to 1.1 eV too narrow, and can close."], "values": {"trapping_energy_eV": 0.0}, "structure": {"cell": {"a": 4.243, "b": 6.821, "c": 13.787}, "sites": [["Ag", "4a", 0.005, 0.2051, 0.3743], ["Y", "4a", 0.2302, 0.7055, 0.3725], ["Se", "4a", 0.2305, 0.5905, 0.7262], ["Se", "4a", 0.2349, 0.991, 0.5258]], "relaxed_in": "r²SCAN", "starting_structure": "a calculated one from the Materials Project"}, "ground_state": {"method": "r²SCAN", "program": "our DFT code", "energy_above_hull_meV_per_atom": 10, "magnetic_order": "none"}, "notes_on_the_results": {"notes": ["The supercell has 64 atoms, and its images lie 10.9 Å apart. In that cell, at one mean-value k-point, away from Γ, VASP relaxed three starting distortions with PBEsol, in which none bound the electron, and then the likeliest of them with r²SCAN. In r²SCAN, at that k-point, the undistorted cell's lowest empty orbital is 68% on Y, 18% on Ag and 14% on Se, counting only what lies within spheres about the atoms, which would miss much of it if it is s-like.", "No self-trapped electron was found. From the likeliest starting structure it spread too far to count as localised in both functionals, even when the forces that it exerts on the atoms were artificially increased. So the trapping energy is given as 0. A large polaron, wider than the cell, isn't ruled out.", "The remaining notes are on the crystal's structure and ground state.", "The crystal lies 10 meV per atom above another structure of this formula, one built by analogy with a form of YAgTe₂, in space group P-42_1m."]}, "run_times": {"this_property": ["Our DFT code, r²SCAN single point (16 atoms, 24 k-points): 18 s on 4 vCPUs (AMD EPYC).", "Our DFT code, r²SCAN DFPT Γ-point phonons, permittivity and Born charges with their ground state (16 atoms, 48 k-points, further k-points of its own for the field's response): 3.0 min on 16 vCPUs (AMD EPYC).", "pydefect, finite-size charge corrections: 3 s on 4 vCPUs (AMD EPYC)."]}}